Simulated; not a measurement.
{"formula": "Hf6CoAs2", "space_group": "P-62m", "property": "plasma frequency and Fermi velocity", "method": {"name": "r²SCAN", "program": "The DFT code and BoltzTraP2 26.3.1", "known_error": "In our tests on 28 metals, its plasma frequencies missed the measured ones by 13% in the median and were mostly too high, most of all in the magnets Fe and FeSn, at 1.7 and 2.6 times the measured."}, "notes": ["BoltzTraP2 interpolated the bands from 120 irreducible k-points. The sums over the Fermi surface are at 300 K, without spin–orbit coupling. The plasma frequency is Drude's, unscreened. All electrons are taken to have one mean free path λ, which isn't calculated. Correlations that make electrons heavier are left out.", "The remaining notes are on the crystal's structure and ground state.", "r²SCAN puts the magnetic metals Cr, Fe and Co too low in energy beside many of their compounds, so one that has been made can seem unstable, most of all where that element is among its competing phases."], "values": {"plasma_frequency_eV": 3.54, "rms_fermi_velocity_1e5_m_per_s": 4.09, "resistivity_times_mean_free_path_1e-16_ohm_m2": 16.2, "lowest_plasma_frequency_eV": 1.98, "highest_plasma_frequency_eV": 5.45, "resistivity_times_mean_free_path_along_best_axis_1e-16_ohm_m2": 6.97, "resistivity_times_mean_free_path_along_worst_axis_1e-16_ohm_m2": 48.5}, "structure": {"cell": {"a": 7.43, "c": 3.503}, "sites": [["Hf", "3f", 0.409, 0, 0], ["Hf", "3g", 0.7538, 0, 0.5], ["Co", "1a", 0, 0, 0], ["As", "2d", "1/3", "2/3", 0.5]], "relaxed_in": "r²SCAN", "starting_structure": "a calculated one from the Open Quantum Materials Database"}, "ground_state": {"method": "r²SCAN", "program": "dft", "energy_above_hull_meV_per_atom": 3, "magnetic_order": "none"}, "notes_on_the_results": {"notes": ["The plasma frequency is 1.98 eV in the ab plane and 5.45 along c, with a root mean square of 3.54. On their own k-mesh, these sums have 0.53 states per eV and atom at the Fermi level.", "The resistivity times λ is 48.5 × 10⁻¹⁶ Ω m² in the ab plane and 6.97 along c, with a harmonic mean of 16.2."]}, "run_times": {"this_property": ["r²SCAN single point with band energies, 2 runs (9 atoms, 297 k-points): 29 s (bands at 56 k-points) and 81 s (bands at 120 k-points) on 4 vCPUs.", "r²SCAN single point with band energies (9 atoms, 297 k-points, bands at 320 k-points): 33 s on 16 vCPUs (AMD EPYC).", "BoltzTraP2, band interpolation and Boltzmann transport, 2 runs (9 atoms, 7 bands): 3 s (56 irreducible k-points) and 5 s (120 irreducible k-points) on 4 vCPUs (AMD EPYC).", "Together these used 17 vCPU-minutes."]}}